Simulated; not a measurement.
{"formula": "ScMgRh2", "space_group": "Fm-3m", "property": "Bader charges", "method": {"name": "r²SCAN, with Bader's analysis of the density", "program": "our DFT code", "known_error": "In our tests on over 100 crystals, our DFT code's and VASP's mean charges of an element differed by 0.01 e in the median, and by about 0.3 e at most, in perchlorates, where our DFT code's match a calculation with all the electrons."}, "notes": ["A Bader charge is not an oxidation state: in a salt it's usually smaller, and in an alloy it also counts how the atoms share the space.", "Our own script averages the atoms' charges, and gives any maximum of the density on a bond between two like atoms of a non-metal or metalloid to those atoms.", "Electrons between the atoms, as in an electride, count as an atom's unless the density has a maximum there."], "structure": {"cell": {"a": 6.296}, "sites": [["Sc", "4a", 0, 0, 0], ["Mg", "4b", 0.5, 0.5, 0.5], ["Rh", "8c", 0.25, 0.25, 0.25]], "relaxed_in": "r²SCAN", "starting_structure": "a calculated one from the Open Quantum Materials Database"}, "values": {"mean_charges_e": {"Sc": 1.57, "Mg": 1.58, "Rh": -1.58}, "mean_basin_volumes_Å3": {"Sc": 9.8, "Mg": 5.2, "Rh": 23.6}}, "ground_state": {"method": "r²SCAN", "program": "our DFT code", "energy_above_hull_meV_per_atom": 0, "magnetic_order": "none"}, "repeats": [{"of": "Bader's analysis", "report": ["The program critic2 divided VASP's r²SCAN density of our DFT code's structure among the atoms by Bader's method.", "Bader charges, in e, as each element's mean: Sc +1.55, Mg +1.53 and Rh −1.54."]}], "run_times": {"this_property": ["Our DFT code, r²SCAN single point with Bader charges (4 atoms, 15×15×15 k-mesh): 9 s on 4 vCPUs (AMD EPYC)."]}}